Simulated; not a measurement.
{"formula": "InP", "space_group": "F-43m", "property": "a dopant's or impurity's charge states, levels and formation energy", "of": {"defect": "interstitial Fe"}, "series": ["Guests between the atoms in InP (F-43m)", "Fe between the atoms in different crystals"], "results": {"r²SCAN+rVV10": {"method": {"name": "r²SCAN+rVV10 supercell at one k-point, searched from several starting structures in PBEsol, corrected for its size, and set against HSE06's band edges, with the energies of the states that are stable or nearly so from a larger supercell of 128 atoms at four k-points", "program": "VASP 6.6.1 for the supercells and the alignment of the band edges, and our DFT code for the host's permittivities, gap in HSE06 and competing phases, with our own scripts for the search, the relaxations and the size correction", "known_error": "As it's run here, against 10 measured levels of interstitials (all in Si or Ge), this method was 0.08 eV off on average, or 7% of the gap (18% at worst), where guessing mid-gap is 27% off. Any that it didn't find in the gap (2) count as at its edge. That passed our mark. The tests of the method as it's run here weren't blind: the calculation, and our rules for which values count, were refined after results on those cases had been seen, though nothing was fitted to them. Formation energies were checked only for 8 interstitial 3d metals in Si, and were 0.43 eV (16%) from measured ones on average, and mostly too low.", "formation_energies": "They are VASP's, all lowered by 0.02 eV, which is our DFT code's difference from it on single points at a charge of +1, each with its own elements. That is because VASP's PAW files here are lighter."}, "values": {"host_band_gap_in_HSE06_eV": 1.42, "stable_charges": [2, 1, 0], "further_charges_may_be_stable": true, "transition_levels": [{"charges": "+2/+1", "above_valence_band_eV": 0.55, "below_conduction_band_eV": 0.86}, {"charges": "+1/0", "above_valence_band_eV": null, "below_conduction_band_eV": null}], "formation_energy_with_fermi_level_at_valence_band_top_eV": {"+3": 0.86, "+2": 0.84, "+1": 1.4, "0": null}, "formation_energy_with_fermi_level_in_mid_gap_eV": 2.1, "growth_for_these_energies": {"favours_the_defect": "most", "chemical_potentials_from_elements_at_0_K_eV": {"Fe": -0.25}, "in_equilibrium_with": ["elemental In", "solid FeP from the Materials Project"]}, "unpaired_electrons": {"+2": 4, "+1": 3}, "capture_of_a_carrier": {"check_of_the_relaxation_energy": {"method": "r²SCAN+rVV10 in VASP, on its own structures, corrected for each cell's size", "in_the_first_supercell_at_one_k_point_eV": 0.17, "in_128_atoms_with_four_k_points_eV": 0.15}, "charge_before": 2, "captures": "electron", "zero_phonon_line_eV": 0.86, "relaxation_energy_eV": 0.17, "mean_phonon_energy_meV": 26, "huang_rhys_factor": 6.3, "classical_barrier_to_nonradiative_capture_eV": 0.73, "emission_peak_if_radiative_eV": 0.7, "emission_width_at_300_K_eV": 0.23}}, "bader_charges": {"method": "Bader's partition of r²SCAN+rVV10's density in our DFT code, on VASP's structures and spins, in units of e. They are usually much smaller than formal charges.", "by_the_cell's_charge": {"+2": {"guest": 0.78, "nearest_neighbours": [{"element": "P", "count": 4, "mean_charge": -1.03, "in_the_perfect_crystal": -0.97}]}, "+1": {"guest": 0.58, "nearest_neighbours": [{"element": "P", "count": 4, "mean_charge": -1.04, "in_the_perfect_crystal": -0.97}]}}}, "second_code": {"method": "Our DFT code repeated the stable states in r²SCAN+rVV10 as single points on VASP's structures and spins, with its own PAW files and its own energies of the elements. It then searched each for a lower electronic state, with the spin free and the atoms held. The structures, the band edges, any change in a larger supercell and any hydrogen-like estimate are taken from the first calculation, so those aren't checked.", "levels_above_valence_band": {"(+2/+1)": {"VASP_eV": 0.55, "dft_eV": 0.56, "difference_as_percent_of_the_gap": 0.5}}, "formation_energy_from_the_elements_in_mid_gap": {"VASP_eV": 1.87, "dft_eV": 1.85, "difference_as_percent": -1.0}, "search_by_charge": {"+2": "It found no state more than 0.05 eV lower.", "+1": "It found no state more than 0.05 eV lower."}}}, "HSE06": {"method": {"name": "HSE06 supercell at one k-point, with the atoms relaxed from where r²SCAN+rVV10 left them after a search in PBEsol, and corrected for its size, with r²SCAN+rVV10's changes of energy in a larger supercell of 128 atoms at four k-points", "program": "Our DFT code, after the semilocal runs in VASP 6.6.1, with our own scripts for the search, the relaxations and the size correction", "known_error": "As it's run here, against 9 measured levels of interstitials (all in Si or Ge), this method was 0.13 eV off on average, or 12% of the gap (28% at worst), where guessing mid-gap is 26% off. Any that it didn't find in the gap (2) count as at its edge. That missed our pass mark, since it lacked over a fifth of the levels. It gave no value for 1 more. The tests of the method as it's run here weren't blind: the calculation, and our rules for which values count, were refined after results on those cases had been seen, though nothing was fitted to them."}, "values": {"host_band_gap_eV": 1.41, "stable_charges": [2, 1, 0], "further_charges_may_be_stable": true, "transition_levels": [{"charges": "+2/+1", "above_valence_band_eV": 0.64, "below_conduction_band_eV": 0.78}, {"charges": "+1/0", "above_valence_band_eV": null, "below_conduction_band_eV": null}]}}, "DD-RSH-CAM": {"method": {"name": "DD-RSH-CAM supercell at one k-point, with the atoms relaxed from where r²SCAN+rVV10 left them after a search in PBEsol, and corrected for its size, with r²SCAN+rVV10's changes of energy in a larger supercell of 128 atoms at four k-points", "program": "Our DFT code, after the semilocal runs in VASP 6.6.1, with our own scripts for the search, the relaxations and the size correction", "known_error": "As it's run here, against 9 measured levels of interstitials (all in Si or Ge), this method was 0.23 eV off on average, or 20% of the gap (54% at worst), and mostly too high, where guessing mid-gap is 26% off. Any that it didn't find in the gap (2) count as at its edge. That missed our pass mark, since it lacked over a fifth of the levels. It gave no value for 1 more. The tests of the method as it's run here weren't blind: the calculation, and our rules for which values count, were refined after results on those cases had been seen, though nothing was fitted to them."}, "values": {"host_band_gap_eV": 1.45, "stable_charges": [2, 1, 0], "further_charges_may_be_stable": true, "transition_levels": [{"charges": "+2/+1", "above_valence_band_eV": 1.41, "below_conduction_band_eV": 0.05}, {"charges": "+1/0", "above_valence_band_eV": null, "below_conduction_band_eV": null}]}}}, "formation_energy_from_the_elements_in_mid_gap": {"about": "The guest comes from its element at 0 K, and any atom that it replaces returns to its own, so no compound limits their chemical potentials. The Fermi level is in the middle of HSE06's gap, and each method has its own lowest charge there. The elements have r²SCAN's structures and magnetic orders in each method, but for weak moments and moves worth under 0.05 eV, and any change that r²SCAN found in a larger supercell is added in each. Unless it's noted otherwise, the r²SCAN and rev-vdW-DF2 values are VASP's, shifted by our DFT code's difference from it on single points in r²SCAN. The HSE06 value comes from the same code and supercells as its levels, with no dispersion forces. The rev-vdW-DF2 value comes from single points in VASP on r²SCAN's structures and spins, at each charge within 0.5 eV of the lowest in r²SCAN. HSE06's and rev-vdW-DF2's formation energies haven't been checked against measurements.", "r²SCAN+rVV10": {"program": "VASP, shifted towards our DFT code", "charge": 1, "energy_eV": 1.85}, "HSE06": {"no_value": "It isn't settled in this method."}, "rev-vdW-DF2": {"program": "VASP, shifted towards our DFT code", "charge": 1, "energy_eV": 2.08}, "agreement": {"on_the_sign": "they agree", "spread_eV": 0.23, "spread_as_percent_of_the_mean_size": 12}}, "explaining_quantities": {"about": "These are for the first supercell, and the charges that came out stable, except those whose energy is only an estimate. Each functional relaxes from the last one's structure, and stops once it's predicted to gain under 8 meV more (16 in r²SCAN, after its first step), so distances may be a few hundredths of an Å off its own minimum, or still the last one's. One k-point can split bonds that should be equal, by as much as 6% for a soft centre in a narrow gap, and so a splitting of that size doesn't show a real distortion. A guest's move off its site may be false too. Orbitals are Kohn–Sham ones at the supercell's one k-point, which misses the band edges, and count from that functional's own valence-band top with no correction for the cell's charge, so they aren't transition levels. The nearest atoms needn't all be bonded.", "host_band_edges_on_r²SCAN+rVV10's_structure_with_the_mean_potentials_aligned": {"r²SCAN+rVV10": {"valence_band_top_eV": 0.0, "conduction_band_bottom_eV": 1.06}, "HSE06": {"valence_band_top_eV": -0.24, "conduction_band_bottom_eV": 1.18}}, "host_static_permittivity_in_r²SCAN_principal_values": [12.5, 12.5, 12.5], "r²SCAN+rVV10": {"moments_and_shares": "within VASP's atomic spheres", "by_charge": {"+2": {"nearest_atoms_Å": {"P": [2.45, 2.46, 2.46, 2.46], "In": [3.02, 3.06, 3.06]}, "largest_move_of_a_host_atom_Å": 0.15, "the_cell's_moment_μB": 4, "moment_on_the_guest_μB": 3.2, "highest_filled_orbital": {"eV": 0.04, "percent_on_the_guest": 72}, "lowest_empty_orbital": {"eV": 0.73, "percent_on_the_guest": 75}}, "+1": {"nearest_atoms_Å": {"P": [2.42, 2.44, 2.55, 2.55], "In": [2.97]}, "largest_move_of_a_host_atom_Å": 0.14, "the_cell's_moment_μB": 3, "moment_on_the_guest_μB": 2.79, "highest_filled_orbital": {"eV": 0.68, "percent_on_the_guest": 75}, "lowest_empty_orbital": {"eV": 1.85, "percent_on_the_guest": 69}}}}, "HSE06": {"moments_and_shares": "Hirshfeld's and Voronoi's, in our DFT code", "by_charge": {"+2": {"nearest_atoms_Å": {"P": [2.48, 2.48, 2.48, 2.5], "In": [3.02, 3.06, 3.06, 3.09, 3.09]}, "largest_move_of_a_host_atom_Å": 0.14, "the_cell's_moment_μB": 4, "moment_on_the_guest_μB": 3.4, "highest_filled_orbital": {"eV": -0.2, "percent_on_the_guest": 1}, "lowest_empty_orbital": {"eV": 1.64, "percent_on_the_guest": 55}}, "+1": {"nearest_atoms_Å": {"P": [2.45, 2.46, 2.57, 2.57], "In": [2.98, 3.03, 3.03, 3.03, 3.03]}, "largest_move_of_a_host_atom_Å": 0.13, "the_cell's_moment_μB": 3, "moment_on_the_guest_μB": 2.82, "highest_filled_orbital": {"eV": 0.38, "percent_on_the_guest": 54}, "lowest_empty_orbital": {"eV": 2.37, "percent_on_the_guest": 11}}}}, "DD-RSH-CAM": {"moments_and_shares": "Hirshfeld's and Voronoi's, in our DFT code", "by_charge": {"+2": {"nearest_atoms_Å": {"P": [2.5, 2.5, 2.51, 2.52], "In": [3.03, 3.07, 3.07, 3.1, 3.1, 3.12]}, "largest_move_of_a_host_atom_Å": 0.15, "the_cell's_moment_μB": 4, "moment_on_the_guest_μB": 3.65, "highest_filled_orbital": {"eV": -0.21, "percent_on_the_guest": 1}, "lowest_empty_orbital": {"eV": 2.23, "percent_on_the_guest": 14}}, "+1": {"nearest_atoms_Å": {"P": [2.45, 2.47, 2.58, 2.58], "In": [2.99, 3.03, 3.03, 3.03, 3.04]}, "largest_move_of_a_host_atom_Å": 0.14, "the_cell's_moment_μB": 3, "moment_on_the_guest_μB": 3.01, "highest_filled_orbital": {"eV": 0.51, "percent_on_the_guest": 56}, "lowest_empty_orbital": {"eV": 2.49, "percent_on_the_guest": 10}}}}}, "structure": {"host": {"relaxed_in": "r²SCAN+rVV10", "relaxed_by": "our DFT code", "cell": {"a": 5.886}, "sites": [["In", "4a", 0, 0, 0], ["P", "4c", 0.25, 0.25, 0.25]], "starting_structure": "a measured one from the Crystallography Open Database"}, "defect_in_r²SCAN+rVV10": {"supercell_vectors_Å": [[-8.829, 0.0, 8.829], [0.0, 8.829, 8.829], [-8.829, 8.829, 0.0]], "the_16_nearest_atoms_from_the_guest_by_charge_Å": {"+2": [["P", -1.39, -1.47, -1.39], ["P", -1.42, 1.38, 1.46], ["P", 1.41, -1.45, 1.4], ["P", 1.46, 1.37, -1.43], ["In", 0.01, 3.02, 0.01], ["In", -3.06, -0.03, 0.02], ["In", 0.02, -0.03, -3.06], ["In", 0.01, -0.03, 3.09], ["In", 3.09, -0.03, 0.0], ["In", 0.01, -3.13, 0.01], ["P", -1.47, 4.38, -1.48], ["P", 1.5, 4.38, 1.5], ["P", -4.41, 1.45, -1.48], ["P", -1.48, 1.45, -4.42], ["P", -4.41, -1.54, 1.5], ["P", 4.45, 1.44, 1.51]], "+1": [["P", 1.39, -1.42, 1.38], ["P", -1.4, -1.43, -1.39], ["P", -1.49, 1.44, 1.49], ["P", 1.49, 1.44, -1.49], ["In", 0.0, 2.97, 0.0], ["In", 0.04, 0.01, -3.03], ["In", -0.04, 0.01, 3.04], ["In", -3.04, 0.0, 0.04], ["In", 3.04, 0.0, -0.04], ["In", 0.0, -3.09, 0.0], ["P", -1.48, 4.39, -1.48], ["P", 1.48, 4.39, 1.48], ["P", -1.48, 1.46, -4.42], ["P", -4.42, 1.46, -1.48], ["P", 1.48, 1.46, 4.42], ["P", 4.42, 1.46, 1.48]]}}}, "notes": {"on all the methods": ["Charges from +4 to −2 were calculated, in a supercell of 54 atoms whose images lie 12.5 Å apart. There, at one mean-value k-point, away from Γ, VASP relaxed 95 defect structures with PBEsol, and then, with r²SCAN+rVV10, the best at each charge that the defect held. A relaxation stops, often at its first step in the second functional, once it is predicted to gain under 4 meV more in the first or 8 meV in the second (16 after its first step), and that gain is counted. One that runs out of steps may have up to 50 meV left. The size correction (after Kumagai and Oba) uses a static permittivity of 12.5. Of the structures in PBEsol, 48 began from random places, at charges of +3, +2, +1 and 0, and one of these came to no usable end. Where PBEsol left other forms near the best there, the lowest few were relaxed in r²SCAN+rVV10 too. Last, six in PBEsol began from the best structure of a nearby charge. That stage found no clearly lower state that is counted.", "Only its likeliest places and some random ones were calculated, so a lower one may have been missed.", "A guest that takes a host atom's site, and leaves that atom between the others, can count as this defect too, but the search often misses such forms. The values aren't compared with those of the two as separate defects, which may cost less.", "Only the nearest neighbours are listed, so longer bonds may be left out.", "Every value leaves out spin–orbit coupling, which in r²SCAN+rVV10 narrows the host's gap by 0.03 eV (3%).", "The host was relaxed with its symmetry kept. On a coarser k-mesh that both codes took, VASP's gap with the supercell's PAW files differs from our DFT code's in HSE06 by −0.004 eV (−0.2%), and in DD-RSH-CAM by −0.016 eV (−1.1%).", "DD-RSH-CAM's share of exact exchange comes from the electronic permittivity in r²SCAN, and wasn't made self-consistent. Fitted to the screening in the random-phase approximation on r²SCAN's bands, its inverse range is 1.20 Å⁻¹.", "The search can still miss a lower structure. In 91 settled defects of a random sample, twelve further random starting structures at each charge that they held lowered the least energy at some Fermi level by over 0.1 eV in 11, in r²SCAN's first supercell. The median of those falls was 0.4 eV (17% of the gap), and the largest 1.9 eV. Counting unstable charges too, 27 of 424 states fell by over 0.1 eV. This record's values include no such further random structures.", "To scale any error here, 0.1 eV is 7.1% of this crystal's gap in HSE06. The tests and other runs of ours that the methods' notes cite mostly used earlier builds of the programs."], "on r²SCAN+rVV10": ["Aligned by the mean electrostatic potential, HSE06's valence-band top lies 0.24 eV below r²SCAN+rVV10's, and its conduction-band bottom 0.12 eV above r²SCAN+rVV10's, whose gap is 1.06 eV with the supercell's settings. Unless it is said below, a deep level stays put while those edges move, so its depth changes by that edge's shift.", "With r²SCAN+rVV10, VASP also relaxed the states that are stable or nearly so in a larger supercell, of 128 atoms whose images lie 16.6 Å apart, and corrected them likewise. That changed their energies by −0.14 eV at +3, +0.10 eV at +2, +0.10 eV at +1 and +0.10 eV at 0. In that cell they and the perfect crystal were last relaxed with four k-points in place of one, which by itself changed their energies by up to 0.06 eV. The results include those changes, while the structures and the relaxation that follows a capture are the first cell's. Any other charge takes the change of the nearest one that was repeated. Counting from the valence-band top, the first cell alone gave (+2/+1) at 0.55 eV; (+1/0) not settled.", "The level (+1/0) isn't given: a further electron may well be held like the one before it, but this method can't show how deeply. It isn't known whether the defect can turn negative.", "At a charge of +2, with four unpaired electrons and 88% of the atoms' spin on one Fe, it has 4 P at 2.46 Å. At a charge of +1, with three unpaired electrons and 94% of the atoms' spin on one Fe, it has 4 P at 2.42 to 2.55 Å.", "From its element at 0 K, whatever else that would form, it costs 0.25 eV less.", "At a charge of +2 the defect can capture an electron from the conduction-band bottom, which frees 0.86 eV. The atoms then move, by 2.0 amu^½ Å in mass-weighted distance, and give 0.17 eV to phonons, so the emission peaks at 0.70 eV. Of that relaxation, 0.03 eV is the correction for the cell's size, mostly for the ions' polarisation beyond it. The motion and its forces are only those within the cell. By the forces that set off that motion, the phonons' mean energy is 26 meV, and so the Huang–Rhys factor is 6.3. That makes the band 0.16 eV wide at half its height in the cold, and 0.23 eV at 300 K. The two states' parabolas cross 0.73 eV up, which is the classical barrier to capture without light. Any error in HSE06's gap passes into these energies. Stiff modes rule the phonons' mean energy, so the Huang–Rhys factor is a lower bound. This isn't the light of a transition within Fe's own d or f shells, which wasn't calculated. In our tests of an earlier version of this method in GaN, emission peaks were 0.15 to 0.9 eV too low, or 4 to 26% of its gap.", "Where Fe has a partly filled d or f shell, its levels are less sure, since r²SCAN misplaces such a shell.", "These further numbers aren't settled. By r²SCAN+rVV10's own states, at +4, +3, +2, +1, 0, −1 and −2, (+1/0) lies 0.10 eV inside the conduction band.", "These numbers aren't settled, and are only for information. With the Fermi level at the valence-band top, the formation energy came out at 2.80 eV or less at a charge of 0. A bound isn't a run's energy, but that of the next charge with a weakly bound carrier added.", "With the Fermi level at the valence-band top, the formation energy is 5.33 eV at a charge of −1 and 7.65 eV at −2. By these runs those charges are never stable, and in a larger cell the defect may not keep them.", "No formation energy is given at a charge of +4, where the spin that lay lowest in PBEsol had some of its charge in a band, so that the one that was kept may be an excited state.", "The chemical potentials rest on energies at 0 K in r²SCAN+rVV10, by our DFT code, of the elements, the host and any competing phases, each relaxed within its symmetry and searched for lower magnetic states in small cells. Those phases were picked from lists of known and predicted crystals by earlier calculations and learned potentials' estimates, so one may have been missed. Unmeasured cells that seem to be only the host with a little of the guest weren't counted."], "on HSE06": ["Our DFT code then relaxed the perfect cell and eight of the defect's structures in HSE06, on the same lattice but without dispersion forces. The perfect cell's atoms hardly moved. The valence-band top is the perfect cell's highest level, moved by HSE06's step from its k-point to the true top, and the gap of 1.4 eV is HSE06's by our DFT code.", "At each structure's end our DFT code searched for a lower electronic state, with the net spin free. The atoms were held in that search, so it can miss a state that is lower only once they have moved. At a charge of +4 it found a state 1.92 eV lower, with a net moment of 4.0 μB, which isn't counted, since a carrier is in a band or a wide orbital there, which gains too much by exchange with itself in so small a cell.", "With r²SCAN+rVV10, VASP also relaxed the states that are stable or nearly so in a larger supercell, of 128 atoms whose images lie 16.6 Å apart, and corrected them likewise. That changed their energies by −0.14 eV at +3, +0.10 eV at +2, +0.10 eV at +1 and +0.10 eV at 0. In that cell they and the perfect crystal were last relaxed with four k-points in place of one, which by itself changed their energies by up to 0.06 eV. HSE06 wasn't run in that cell, and its energies at those charges are given the same changes. Any other charge takes the change of the nearest one that was repeated.", "As the Fermi level rises through the gap, the defect's charge goes from +2 to +1, then 0. (+2/+1) lies 0.64 eV above the valence-band top and 0.78 eV below the conduction-band bottom. (+1/0) isn't settled: at a charge of 0, a further electron may well be held like the one before it, but this method can't show by how much. It isn't known whether the defect can turn negative.", "Counting from the valence-band top, the study from r²SCAN+rVV10's energies, in the same gap, has (+2/+1) at 0.55 eV; (+1/0) not settled.", "At a charge of +2, with four unpaired electrons and 85% of the atoms' spin on one Fe, it has 4 P at 2.48 Å and 1 In at 3.02 Å. At a charge of +1, with three unpaired electrons and 93% of the atoms' spin on one Fe, it has 4 P at 2.45 to 2.57 Å.", "The defect's own relaxation in HSE06 gained 0.03 eV at +4, 0.00 eV at +3, 0.03 eV at +2, 0.02 eV at +1, 0.02 eV at 0, 0.11 eV at −1 and 0.06 eV at −2.", "At a charge of +2 the defect can capture an electron from the conduction-band bottom, which frees 0.78 eV. The atoms then move, by 2.1 amu^½ Å in mass-weighted distance, and give 0.18 eV to phonons, so the emission peaks at 0.60 eV. Of that relaxation, 0.03 eV is the correction for the cell's size, mostly for the ions' polarisation beyond it. The motion and its forces are only those within the cell. By the forces that set off that motion, the phonons' mean energy is 27 meV, and so the Huang–Rhys factor is 6.7. That makes the band 0.16 eV wide at half its height in the cold, and 0.24 eV at 300 K. The two states' parabolas cross 0.49 eV up, which is the classical barrier to capture without light. Any error in HSE06's gap passes into these energies. Stiff modes rule the phonons' mean energy, so the Huang–Rhys factor is a lower bound. This isn't the light of a transition within Fe's own d or f shells, which wasn't calculated. This hybrid's light, as it's calculated here, wasn't checked against measurement.", "Where Fe has a partly filled d or f shell, its levels are less sure, since its starting structures and spins come from semilocal functionals, and a hybrid too can misplace such a shell.", "These further numbers aren't settled. By HSE06's own states, at +4, +3, +2, +1, 0, −1 and −2, (+1/0) lies 0.61 eV inside the conduction band."], "on DD-RSH-CAM": ["Our DFT code then relaxed the perfect cell and eight of the defect's structures in DD-RSH-CAM, on the same lattice but without dispersion forces. The perfect cell's atoms hardly moved. The valence-band top is the perfect cell's highest level, moved by DD-RSH-CAM's step from its k-point to the true top, and the gap of 1.5 eV is DD-RSH-CAM's by our DFT code. DD-RSH-CAM's share of exact exchange falls from 100% at short range to 10% at long range, which is the inverse of the crystal's electronic permittivity, and is half way between at 0.4 Å.", "At each structure's end our DFT code searched for a lower electronic state, with the net spin free. The atoms were held in that search, so it can miss a state that is lower only once they have moved. At a charge of −1 the state that counts is that search's, with three unpaired electrons, and lies 0.05 eV below the state with one unpaired electron from which the search began, which is part of its gain on relaxing.", "With r²SCAN+rVV10, VASP also relaxed the states that are stable or nearly so in a larger supercell, of 128 atoms whose images lie 16.6 Å apart, and corrected them likewise. That changed their energies by −0.14 eV at +3, +0.10 eV at +2, +0.10 eV at +1 and +0.10 eV at 0. In that cell they and the perfect crystal were last relaxed with four k-points in place of one, which by itself changed their energies by up to 0.06 eV. DD-RSH-CAM wasn't run in that cell, and its energies at those charges are given the same changes. Any other charge takes the change of the nearest one that was repeated.", "As the Fermi level rises through the gap, the defect's charge goes from +2 to +1, then 0. (+2/+1) lies 1.41 eV above the valence-band top and 0.05 eV below the conduction-band bottom. (+1/0) isn't settled: at a charge of 0, a further electron may well be held like the one before it, but this method can't show by how much. It isn't known whether the defect can turn negative.", "Counting from the valence-band top, the study from r²SCAN+rVV10's energies, in HSE06's gap of 1.4 eV, has (+2/+1) at 0.55 eV; (+1/0) not settled. That puts (+2/+1) 0.86 eV below HSE06's conduction-band bottom.", "At a charge of +2, with four unpaired electrons and 91% of the atoms' spin on one Fe, it has 4 P at 2.51 Å and 1 In at 3.03 Å. At a charge of +1, with three unpaired electrons and 94% of the atoms' spin on one Fe, it has 4 P at 2.45 to 2.58 Å and 1 In at 2.99 Å.", "In DD-RSH-CAM some of the charge is in a band at a charge of +4, so that state is left out.", "The defect's own relaxation in DD-RSH-CAM gained 0.02 eV at +3, 0.08 eV at +2, 0.03 eV at +1, 0.18 eV at 0, 0.49 eV at −1 and 0.36 eV at −2.", "Where Fe has a partly filled d or f shell, its levels are less sure, since its starting structures and spins come from semilocal functionals, and a hybrid too can misplace such a shell.", "These further numbers aren't settled. By DD-RSH-CAM's own states, at +4, +3, +2, +1, 0, −1 and −2, (+1/0) lies 0.93 eV inside the conduction band."]}, "run_times": ["HSE06 single point, with a search for lower states, in our DFT code (54 atoms): 11 s on one H200.", "HSE06 relaxation, with a search for lower states, in our DFT code (54 atoms): 13 s on one H200.", "HSE06 band edges of the host in our DFT code (2 atoms): 5 s on 16 vCPUs (AMD EPYC).", "HSE06 relaxation, with a search for lower states, in our DFT code, 8 runs (55 atoms): 705 to 3,566 s each on 8 vCPUs (Intel Xeon).", "DD-RSH-CAM single point, with a search for lower states, in our DFT code (54 atoms): 21 s on one H200.", "DD-RSH-CAM relaxation, with a search for lower states, in our DFT code (54 atoms): 11 s on one H200.", "DD-RSH-CAM band edges of the host in our DFT code (2 atoms): 7 s on 16 vCPUs (AMD EPYC).", "DD-RSH-CAM relaxation, with a search for lower states, in our DFT code, 9 runs (54 to 55 atoms): 423 to 13,229 s each on 8 vCPUs (AMD EPYC, Intel Xeon).", "HSE06 single point, with a search for lower states, in our DFT code (55 atoms): 1,332 s on 8 vCPUs (Intel Xeon).", "HSE06 single point of a reference in our DFT code (1 atoms): 43 s on 8 vCPUs (AMD EPYC).", "r²SCAN+rVV10 single point, with a search for lower states, in our DFT code, 3 runs (54 to 55 atoms): 47 to 596 s each on 8 vCPUs (AMD EPYC, Intel Xeon).", "r²SCAN+rVV10 single point of a reference in our DFT code (1 atoms): 4 s on 8 vCPUs (AMD EPYC)."]}